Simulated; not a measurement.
{"formula": "Ba2Zn4InSi3", "space_group": "P-4m2", "property": "Bader charges", "method": {"name": "r²SCAN, with Bader's analysis of the density", "program": "our DFT code", "known_error": "In our tests on over 100 crystals, our DFT code's and VASP's mean charges of an element differed by 0.01 e in the median, and by about 0.3 e at most, in perchlorates, where our DFT code's match a calculation with all the electrons."}, "notes": ["Sites are numbered by element in the order of the structure's list, and are given only where an element's atoms differ by 0.05 e or more.", "A Bader charge is not an oxidation state: in a salt it's usually smaller, and in an alloy it also counts how the atoms share the space.", "Our own script averages the atoms' charges, and gives any maximum of the density on a bond between two like atoms of a non-metal or metalloid to those atoms.", "Electrons between the atoms, as in an electride, count as an atom's unless the density has a maximum there."], "structure": {"cell": {"a": 4.463, "c": 10.848}, "sites": [["Ba", "2g", 0, 0.5, 0.2368], ["Zn", "1a", 0, 0, 0], ["Zn", "1b", 0.5, 0.5, 0], ["Zn", "2g", 0, 0.5, 0.6436], ["In", "1c", 0.5, 0.5, 0.5], ["Si", "1d", 0, 0, 0.5], ["Si", "2g", 0, 0.5, 0.8759]], "relaxed_in": "r²SCAN", "starting_structure": "a calculated one from the Alexandria database"}, "values": {"mean_charges_e": {"Ba": 1.21, "Zn": -0.01, "In": -0.09, "Si": -0.77}, "charges_of_unlike_sites_e": {"Zn1": 0.1, "Zn2": 0.1, "Zn3": -0.11, "Si1": -0.64, "Si2": -0.83}, "mean_basin_volumes_Å3": {"Ba": 25.2, "Zn": 17.2, "In": 24.2, "Si": 24.2}}, "ground_state": {"method": "r²SCAN", "program": "our DFT code", "energy_above_hull_meV_per_atom": 42, "magnetic_order": "none"}, "run_times": {"this_property": ["Our DFT code, r²SCAN single point with Bader charges (10 atoms, 384 k-points): 29 s on 4 vCPUs (AMD EPYC)."]}}